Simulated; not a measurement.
{"formula": "K2Cu2HgBr6", "space_group": "C2/m", "property": "relaxed structure and formation energy", "method": {"name": "r²SCAN+rVV10", "program": "dft"}, "notes": ["A learned potential took the relaxation's first steps, and DFT finished it. No distortion of lower symmetry was looked for, except any that an order of spins or orbitals brings, so the crystal may be unstable against one.", "The values with spin–orbit coupling rest on a further run, with no atom moved. All the others leave it out.", "The hull is built from a list of measured and predicted phases of these elements, in the same method. Most of those were relaxed by a learned potential and then loosely by DFT, which in a few left the potential's cell as it was.", "In our tests the cohesive energies of 22 transition metals missed by 0.4 eV per atom on average, and a compound carries its elements' errors in proportion.", "A label such as Br1 counts that element's sites, in the structure's order.", "The formation energy is relative to bcc K, fcc Cu, solid Hg and solid Br₂.", "Our list of phases has no other structure of this formula, so none was compared.", "r²SCAN binds monovalent Cu in halides too weakly against divalent Cu and the metal, by 0.3 to 0.5 eV for each Cu atom in our tests against measurement. So it makes the real CuCl, CuBr and CuI unstable, and halides with less Cu too stable.", "r²SCAN+rVV10 puts Cu's and Ag's filled d levels too high, so such a compound's gap is typically 1 to 2 eV too narrow, and can close."], "caution": "Some of these results are doubtful; see the notes after them.", "values": {"formation_energy_eV_per_atom": -0.947, "energy_above_hull_meV_per_atom": 60, "cohesive_energy_eV_per_atom": 2.74, "band_gap_eV": 0.39, "gap_is_direct": true, "least_direct_gap_eV": 0.39, "density_g_per_cm3": 4.49, "volume_Å3_per_atom": 29.75, "magnetic_order": "none", "formation_energy_with_spin_orbit_eV_per_atom": -0.942, "band_gap_with_spin_orbit_eV": 0.39, "least_direct_gap_with_spin_orbit_eV": 0.39, "dimensions_of_bonding": 3, "is_polar": false, "nearest_neighbours_Å": {"Cu–Br": 2.33, "Hg–Br": 2.78, "K–Br": 3.23}, "neighbours": {"K": "7 Br (5 at 3.23 to 3.39 and 2 at 3.89 Å) and 1 Cu at 3.86 Å [3 more Br at 4.27 to 4.35 Å]", "Cu": "3 Br (1 at 2.33 and 2 at 2.37 Å) and 1 Cu at 2.58 Å [CuBr₃, with angles of 106 and 124°]", "Hg": "6 Br (4 at 2.78 and 2 at 2.96 Å) [HgBr₆ octahedron, angles 84 to 96°]", "Br1": "1 Cu at 2.33 Å, 1 Hg at 2.96 Å and 3 K (1 at 3.23 and 2 at 3.89 Å)", "Br2": "1 Cu at 2.37 Å, 1 Hg at 2.78 Å (Cu–Br–Hg 127°) and 2 K at 3.32 and 3.39 Å"}, "lowest_mixture_of_other_formulas": [{"formula": "K4HgBr6", "space_group": "P4/mnc", "share_of_atoms": 0.333, "formation_energy_eV_per_atom": -1.602, "structure_is_by_analogy": true}, {"formula": "Cu3Br4", "space_group": "P-43m", "share_of_atoms": 0.318, "formation_energy_eV_per_atom": -0.405, "structure_is_from": "OQMD"}, {"formula": "KHgBr3", "space_group": "Pnma", "share_of_atoms": 0.303, "formation_energy_eV_per_atom": -1.136, "structure_is_by_analogy": true}, {"formula": "Cu", "share_of_atoms": 0.045}], "energy_above_that_mixture_meV_per_atom": 60}, "structure": {"cell": {"a": 13.463, "b": 7.535, "c": 7.49, "beta": 120.53}, "sites": [["K", "4i", 0.2387, 0, 0.7101], ["Cu", "4i", 0.45, 0, 0.3006], ["Hg", "2a", 0, 0, 0], ["Br", "4i", 0.2499, 0, 0.1507], ["Br", "8j", 0.0586, 0.2495, 0.3106]], "relaxed_in": "r²SCAN+rVV10", "before_relaxation": {"source": "a calculated one from the Alexandria database", "space_group": "C2/m", "cell": {"a": 13.694, "b": 7.687, "c": 7.778, "beta": 120.44}, "sites": [["K", "4i", 0.2351, 0, 0.7098], ["Cu", "4i", 0.453, 0, 0.2993], ["Hg", "2a", 0, 0, 0], ["Br", "4i", 0.2536, 0, 0.1477], ["Br", "8j", 0.0586, 0.2493, 0.3076]]}}, "notes_on_the_results": {"notes": ["With a gap as narrow as this crystal's, r²SCAN+rVV10 can put the wrong valley lowest, as it does in Ge.", "Through its 3 Br, Cu shares corners with 3 Hg. Through its 6 Br, Hg shares corners with 6 Cu. That count leaves out K.", "No lower state came from starting with parallel or opposed spins.", "The band gap is direct, at Γ.", "Spin–orbit coupling changes the gap by at most a third, and on average narrows the direct gaps by under a third of the least one, so the bands are taken not to be inverted by it."], "on_the_method": {"known_error": "On compounds with a large volume per atom in our tests, it missed measured formation enthalpies by 0.06 eV per atom and volumes by 1.7% on average. Its competing phases and elements may have used any of our builds. Put on one zero, their energies agreed within 0.13 meV per atom in nine of ten, but about one magnetic run in fifty ended in another state."}}, "run_times": {"relaxation_and_ground_state": ["The learned potential PET-MAD, first guess at the structure, which DFT may not use (11 atoms): 11 s on 4 vCPUs (Intel Xeon).", "r²SCAN+rVV10 single point, 5 runs (11 atoms): from 10 s (48 k-points, light settings) to 25 s (48 k-points, spin-polarised, light settings) on 4 vCPUs (Intel Xeon), summing to 99 s.", "r²SCAN+rVV10 single point, 2 runs (11 atoms): 7 s (120 k-points) and 12 s (128 k-points) on 16 vCPUs (Intel Xeon).", "r²SCAN+rVV10 relaxation (11 atoms, 60 k-points, 6 steps): 10 s on 16 vCPUs (Intel Xeon).", "r²SCAN+rVV10 single point with band energies (11 atoms, 72 k-points, bands at 116 k-points): 9 s on 16 vCPUs (AMD EPYC).", "r²SCAN+rVV10 single point with band energies (11 atoms, 72 k-points, bands at 5 k-points): 20 s on 4 vCPUs (Intel Xeon).", "r²SCAN+rVV10+SOC single point with band energies, 2 runs (11 atoms, 48 k-points): 11 s (bands at 11 k-points) and 19 s (with a search for the band edges over many further k-points) on 16 vCPUs (Intel Xeon).", "Together these used 27 vCPU-minutes."]}}